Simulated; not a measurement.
{"molecule": "SiCl2(NCMe)", "what": "The cross section and rate for the ionisation of (acetonitrile)dichlorosilicon by electrons, with its polarisability, in the gas", "formula": "C2H3Cl2NSi", "ligands": {"NCMe": "acetonitrile"}, "about": "Each species is calculated as one molecule in vacuum, in its lowest form found. Molecules are chosen to fill series, and some have never been made.", "series": ["The ions of MCl2(NCMe), in the gas", "The ions of SiCl2L (L neutral), in the gas"], "method": {"structure": "The lowest form found of the neutral, a singlet, from starts that the learned potential OrbMol-v2 proposed. It was relaxed in ωB97X-D3(BJ), in PySCF.", "cross_section": "The binary-encounter-Bethe (BEB) model of Kim and Rudd (Phys. Rev. A 50, 3954), a formula with no fitted constant, on the binding and kinetic energies of Hartree–Fock orbitals from PySCF 2.15.1. Those are in def2-TZVP. The level with the largest share (94%) of the orbital that ωB97X-D3(BJ)'s ion lacks is moved to ωB97M-V's vertical ionisation energy, as is any that lies above that, and the others keep Hartree–Fock's energies, which are often too deep. The rates depend strongly on those levels, so they're rougher than the peak. It's the total over all the ions that a collision gives, but leaves out excitation followed by autoionisation. Orbitals of like energies are listed together. Atoms beyond Ne have that basis uncontracted, and SBKJC core potentials, after Huo and Kim (Chem. Phys. Lett. 319, 576). Ionisation from those cores is left out.", "on_G₀W₀'s_levels": "The same sum, on ωB97X-D3(BJ)'s orbitals in that basis, with their binding energies from PySCF's G₀W₀ (density-fitted, by analytic continuation), and with no level moved. Each estimates a band of the photoelectron spectrum, without spin–orbit coupling, though beyond about 20 eV a real band often breaks up into satellites. Levels that DFT puts deeper than 40 eV only keep DFT's energies, and are marked so. A level's make-up is Löwdin's, in the free atoms' orbitals.", "dipole_and_polarisability": "ωB97M-V without its VV10 term, in PySCF, with all electrons in x2c-TZVPPall and diffuse functions. The polarisability is the electronic part alone, from the dipole in small static fields."}, "checks_against_measurements": ["On 13 measured peak cross sections of main-group molecules (etchants, CO2 and halides of Si, Ga, Ge and Sn), BEB on Hartree–Fock's levels is off by a mean of 1.54 Å² (20.6%), and it misses the limits that were set beforehand (20% in values, 50% in their differences, and 85% of those with the right sign). Its mean signed error is -9.8%, and its largest is 3.71 Å². Its differences between related molecules are 38% off, and 10 of the 11 that are clearly not zero have the right sign. On those 13, BEB on G₀W₀'s levels is off by 22.7%, and misses the limits too. On 7 more (alcohols, oxides of nitrogen and C2H2), which are too few to judge, the two are off by 12.5% and 20.6%, or 16.1% and 19.5% with a rough value for SiMe4.", "The rates, and the cross sections away from the peak, aren't checked.", "On 240 measured photoelectron bands up to 20 eV, of 50 small closed-shell molecules with no metal (matched in order), G₀W₀ is off by a mean of 0.24 eV (1.6%) and at most 1.0 eV, which passes the limit of 3% that was set beforehand. On 58 measured first bands of closed shells, many with heavy atoms, G₀W₀ is off by a mean of 0.15 eV (1.3%) and at most 0.5 eV, which passes the limit of 3% that was set beforehand. Radicals' aren't checked.", "On 16 measured polarisabilities (of hydrides, halides, three metallocenes and OsO4), ωB97M-V is off by a mean of 0.31 Å³ (3.6%), which passes the limit of 6% that was set beforehand, as do its trends. It had no case like this one, so this counts as unchecked."], "vertical_ionisation_energy_eV": {"ωB97M-V": 8.29, "PBE0-D3(BJ)": 8.14, "r²SCAN-D4": 8.01, "B2GP-PLYP-D3(BJ)": 8.21, "CCSD(T)": 8.33}, "Hartree–Fock_orbitals_[binding_eV,kinetic_eV,electrons]": [[8.4, 17.9, 2, "moved to the ionisation energy"], [11.2, 24.5, 2], [11.7, 23.9, 2], [12.0, 24.6, 2], [12.7, 20.8, 2], [13.4, 23.8, 2], [15.1, 36.3, 4], [15.8, 24.5, 2], [18.5, 27.2, 4], [19.5, 36.9, 2], [21.4, 41.6, 2], [28.3, 14.8, 2], [29.1, 14.1, 2], [29.8, 37.7, 2], [35.7, 60.8, 2], [308.8, 435.8, 4], [425.8, 601.9, 2]], "BEB_cross_section_Å²": {"10 eV": 0.5, "12 eV": 1.17, "15 eV": 3.12, "20 eV": 6.62, "30 eV": 11.5, "50 eV": 15.3, "70 eV": 15.8, "100 eV": 15.1, "200 eV": 11.7, "500 eV": 6.71, "1000 eV": 4.03}, "its_peak": {"eV": 68, "Å²": 15.8}, "BEB_rate_coefficient_for_Maxwellian_electrons_m³_per_s": {"kT = 2 eV": {"value": 6.9e-16, "with_the_methods'_highest_and_lowest_ionisation_energies": [6.7e-16, 8e-16]}, "kT = 3 eV": {"value": 4.5e-15, "with_the_methods'_highest_and_lowest_ionisation_energies": [4.5e-15, 5e-15]}, "kT = 5 eV": {"value": 2.5e-14, "with_the_methods'_highest_and_lowest_ionisation_energies": [2.5e-14, 2.7e-14]}, "kT = 10 eV": {"value": 1.2e-13, "with_the_methods'_highest_and_lowest_ionisation_energies": [1.2e-13, 1.2e-13]}}, "on_G₀W₀'s_levels": {"G₀W₀_levels_[binding_eV,kinetic_eV,electrons,make-up]": [[8.4, 19.4, 2, "34% Si 3s, 31% Cl 3p"], [10.5, 24.7, 2, "99% Cl 3p"], [11.0, 24.0, 2, "97% Cl 3p"], [11.2, 25.3, 2, "89% Cl 3p"], [11.8, 20.6, 2, "85% Cl 3p"], [12.7, 23.7, 2, "79% Cl 3p"], [14.4, 37.8, 4, "49% N 2p, 33% C 2p"], [14.5, 26.8, 2, "51% Cl 3p"], [17.5, 28.1, 4, "62% C 2p, 24% H 1s"], [17.8, 35.7, 2, "41% C 2p, 20% N 2p"], [19.1, 40.5, 2, "29% N 2p, 20% C 2p"], [23.8, 14.9, 2, "89% Cl 3s"], [24.5, 13.9, 2, "78% Cl 3s"], [26.4, 39.2, 2, "47% C 2s, 24% C 2p"], [30.7, 61.8, 2, "43% N 2s, 28% C 2s"], [282.5, 435.3, 4, "99% C 1s", "DFT's"], [394.3, 601.2, 2, "99% N 1s", "DFT's"]], "BEB_cross_section_Å²": {"10 eV": 0.446, "12 eV": 1.4, "15 eV": 3.74, "20 eV": 7.7, "30 eV": 13.1, "50 eV": 17.1, "70 eV": 17.6, "100 eV": 16.7, "200 eV": 12.8, "500 eV": 7.29, "1000 eV": 4.37}, "its_peak": {"eV": 66, "Å²": 17.6}, "BEB_rate_coefficient_for_Maxwellian_electrons_m³_per_s": {"kT = 2 eV": 7.6e-16, "kT = 3 eV": 5.2e-15, "kT = 5 eV": 2.9e-14, "kT = 10 eV": 1.4e-13}, "agreement": "Its first level, at 8.37 eV, is 1% above ωB97M-V's vertical ionisation energy. Its peak is 11% above that on Hartree–Fock's levels, and its rate at kT = 3 eV is 14% above theirs."}, "in_ωB97M-V": {"dipole_moment_D": 8.64, "mean_polarisability_Å³": 14.0}, "atoms_in_ωB97X-D3(BJ)_Å": "Si 0.000 0.000 0.000; Cl 0.092 -0.770 1.977; Cl 0.178 2.078 0.402; C 4.583 -0.477 -0.593; C 3.160 -0.295 -0.351; N 2.045 -0.148 -0.153; H 4.729 -1.011 -1.534; H 5.015 -1.054 0.226; H 5.066 0.499 -0.647", "run_times": ["ωB97X-D3(BJ) relaxations of a neutral species, with its vibrations, and its single points in four functionals and with spin–orbit coupling, and its ions at that structure, its Hartree–Fock orbitals and its dipole in small fields, in PySCF (9 atoms): 532 s on 4 vCPUs (AMD EPYC).", "ωB97X-D3(BJ) single points of a neutral and its cation, with the neutral's Hartree–Fock orbitals and G0W0 levels, in PySCF (9 atoms): 70 s on 4 vCPUs (Intel Xeon)."]}